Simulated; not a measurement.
{"formula": "Nb2Ga3Al3", "space_group": "P-4m2", "property": "electric field gradients and quadrupole couplings", "method": {"name": "r²SCAN", "program": "dft", "known_error": "In our tests on 74 crystals, 83 quadrupole couplings of various elements lay typically 10% from the measured ones, and within 25% four times in five, though small ones can be far off."}, "notes": ["The gradients are for atoms at rest. Vzz is the tensor's principal value of largest size. A coupling is the size of eQVzz/h, for the isotope's tabulated quadrupole moment Q (Stone, IAEA, INDC(NDS)-0833, 2021). A site's number counts its element's sites in the structure's order."], "caution": "Some of these results are doubtful; see the notes after them.", "values": {"sites": {"Nb": {"Vzz_1e21_V_per_m2": -5.94, "asymmetry": 0.24, "isotope": "93Nb", "quadrupole_coupling_size_MHz": 45.9, "highest_NQR_line_MHz": 7.62}, "Ga1": {"Vzz_1e21_V_per_m2": -4.4, "asymmetry": 0.0, "isotope": "69Ga", "quadrupole_coupling_size_MHz": 18.2, "highest_NQR_line_MHz": 9.1}, "Ga2": {"Vzz_1e21_V_per_m2": -4.5, "asymmetry": 0.0, "isotope": "69Ga", "quadrupole_coupling_size_MHz": 18.6, "highest_NQR_line_MHz": 9.3}, "Ga3": {"Vzz_1e21_V_per_m2": -1.93, "asymmetry": 0.0, "isotope": "69Ga", "quadrupole_coupling_size_MHz": 7.96, "highest_NQR_line_MHz": 3.98}, "Al1": {"Vzz_1e21_V_per_m2": -1.77, "asymmetry": 0.0, "Vzz_axis": "along c", "isotope": "27Al", "quadrupole_coupling_size_MHz": 6.28, "highest_NQR_line_MHz": 1.88}, "Al2": {"Vzz_1e21_V_per_m2": 4.18, "asymmetry": 0.15, "Vzz_axis": "along c", "isotope": "27Al", "quadrupole_coupling_size_MHz": 14.8, "highest_NQR_line_MHz": 4.43}}}, "structure": {"cell": {"a": 3.807, "c": 8.596}, "sites": [["Nb", "2g", 0, 0.5, 0.2496], ["Ga", "1a", 0, 0, 0], ["Ga", "1b", 0.5, 0.5, 0], ["Ga", "1c", 0.5, 0.5, 0.5], ["Al", "1d", 0, 0, 0.5], ["Al", "2g", 0, 0.5, 0.747]], "relaxed_in": "r²SCAN", "starting_structure": "a calculated one from the Materials Project"}, "ground_state": {"method": "r²SCAN", "program": "dft", "energy_above_hull_meV_per_atom": 37, "magnetic_order": "none"}, "notes_on_the_results": {"notes": ["By Löwdin's projections, Al1's p orbital along the axis of Vzz holds 0.80 electrons, and the two across it 0.67 each on average; Al2's p orbital along the axis of Vzz holds 0.50 electrons, and the two across it 0.70 each on average. These counts move charge from anions to cations, so they compare only between sites with like neighbours, and to about 0.03 electron. In our tests such counts followed large changes of a gradient, but not always those of about 10%.", "At Nb, Ga1, Ga2 and Ga3, a coarser mesh of k-points may change the gradient by up to a quarter, or by 0.04 × 10²¹ V/m² where it is small.", "The remaining notes are on the crystal's structure and ground state.", "The ground state's bands, in r²SCAN, touch or overlap only slightly, and that functional can close a real gap."]}, "run_times": {"this_property": ["r²SCAN single point with electric field gradients (8 atoms, 3,150 k-points): 15 s on 16 vCPUs (AMD EPYC).", "r²SCAN single point with electric field gradients (8 atoms, 1,440 k-points): 28 s on 4 vCPUs (AMD EPYC).", "r²SCAN single point (8 atoms, 648 k-points): 17 s on 4 vCPUs (AMD EPYC).", "Together these used 7.0 vCPU-minutes."]}}